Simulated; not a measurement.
{"formula": "Y3ScAg2", "space_group": "P4/mmm", "property": "Bader charges", "method": {"name": "r²SCAN, with Bader's analysis of the density", "program": "our DFT code", "known_error": "In our tests on over 100 crystals, our DFT code's and VASP's mean charges of an element differed by 0.01 e in the median, and by about 0.3 e at most, in perchlorates, where our DFT code's match a calculation with all the electrons."}, "notes": ["Sites are numbered by element in the order of the structure's list, and are given only where an element's atoms differ by 0.05 e or more.", "A Bader charge is not an oxidation state: in a salt it's usually smaller, and in an alloy it also counts how the atoms share the space.", "Our own script averages the atoms' charges, and gives any maximum of the density on a bond between two like atoms of a non-metal or metalloid to those atoms.", "Electrons between the atoms, as in an electride, count as an atom's unless the density has a maximum there.", "The remaining notes are on the crystal's structure and ground state.", "r²SCAN can give a metal moments that are too large, or that the real one lacks, and can choose the wrong order."], "caution": "Some of these results are doubtful; see the notes after them.", "structure": {"cell": {"a": 3.59, "c": 12.049}, "sites": [["Y", "1a", 0, 0, 0], ["Y", "2g", 0, 0, 0.3041], ["Sc", "1d", 0.5, 0.5, 0.5], ["Ag", "2h", 0.5, 0.5, 0.1554]], "relaxed_in": "r²SCAN", "starting_structure": "a calculated one from the Alexandria database"}, "values": {"mean_charges_e": {"Y": 1.23, "Sc": null, "Ag": -1.69}, "charges_of_unlike_sites_e": {"Y1": 1.59, "Y2": 1.05}, "mean_basin_volumes_Å3": {"Y": 20.5, "Sc": 28.4, "Ag": 31.4}, "electrons_outside_the_atoms_per_formula_unit": null}, "ground_state": {"method": "r²SCAN", "program": "our DFT code", "energy_above_hull_meV_per_atom": 35, "magnetic_order": "antiferromagnetic"}, "notes_on_the_results": {"notes": ["The density has maxima away from the nuclei, whose 0.25 electrons per formula unit belong to no atom.", "Some are so faint that a small change of the density could remove them. Sc has −0.05 e with them and about −0.18 without, so its charge is not settled."]}, "run_times": {"this_property": ["Our DFT code, r²SCAN single point with Bader charges (12 atoms, 288 k-points, spin-polarised): 38 s on 16 vCPUs (AMD EPYC)."]}}